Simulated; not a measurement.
{"formula": "Mo4Mn2Al3C3", "space_group": "C2/c", "property": "magnetic ground state among collinear orders", "method": {"name": "r²SCAN", "program": "dft", "known_error": "On metals of V to Ni other than oxides and halides in our tests, it told rightly whether a magnet has a net moment or is an antiferromagnet in 82 of 96, made strong magnets' net moments 14% too large on average, and gave moments to 13 of 22 that have no magnetic order. Its competing phases and elements may have used any of our builds. Put on one zero, their energies agreed within 0.13 meV per atom in nine of ten, but about one magnetic run in fifty ended in another state."}, "notes": ["The moments are spins alone, and a site's is that within a sphere whose radius is about 0.4 of its atom's shortest bond.", "A label such as Mo2 counts that element's sites, in the structure's order.", "Moments that are too large can reverse the polarisation's sign, as they do in iron.", "In our tests r²SCAN made most magnetic metals' net moments too large, a few by over half. A weak moment can be several times too large, and even a large one may not be real."], "caution": "Some of these results are doubtful; see the notes after them.", "values": {"magnetic_order": "ferromagnetic", "kind_of_order_is_decided_in_this_method": true, "net_moment_μB_per_formula_unit": 5.25, "magnetisation_T": 0.4, "site_moments_μB": {"Mo2": -0.03, "Mn": 2.75, "Al1": -0.05, "Al2": -0.05, "C1": -0.06, "C2": -0.07}, "spin_polarisation_at_fermi_level_percent": -5, "list_of_orders": [{"order": "parallel spins", "energy_meV_per_magnetic_atom": 0}, {"order": "spins opposed in all of the Mn–Mn pairs at 2.99 Å, all at 4.17 Å and none at 4.30 Å", "energy_meV_per_magnetic_atom": 21}, {"order": "spins opposed in none of the Mn–Mn pairs at 2.99 Å, none at 4.17 Å and all at 4.30 Å", "energy_meV_per_magnetic_atom": 35}, {"order": "spins opposed in all of the Mn–Mn pairs at 2.99 Å, all at 4.17 Å and half at 4.30 Å", "energy_meV_per_magnetic_atom": 37}]}, "structure": {"cell": {"a": 8.863, "b": 5.126, "c": 13.8, "beta": 102.4}, "sites": [["Mo", "8f", 0.1122, 0.0848, 0.088], ["Mo", "8f", 0.222, 0.0831, 0.412], ["Mn", "8f", 0.0545, 0.4155, 0.9097], ["Al", "4e", 0, 0.9189, 0.25], ["Al", "8f", 0.1671, 0.416, 0.25], ["C", "4c", 0.25, 0.25, 0], ["C", "8f", 0.0813, 0.2561, 0.4999]], "relaxed_in": "r²SCAN", "starting_structure": "a calculated one from the Open Quantum Materials Database"}, "ground_state": {"method": "r²SCAN", "program": "dft", "energy_above_hull_meV_per_atom": 83}, "notes_on_the_results": {"notes": ["By their coarse meshes of k-points, the list's energies can be several meV off.", "The polarisation is averaged over about 0.1 eV, and is negative since it favours the minority spin.", "This is the lowest state found from 13 collinear starts. The list's distances and energies, per Mn, are from rougher runs with fewer k-points, on the structure relaxed from parallel spins. With the two compared states relaxed and with the full k-points, the best other state (spins opposed in none of the pairs at 2.99 Å, none at 4.17 Å and all at 4.30 Å) lies 9.3 meV per Mn higher. The list leaves out further states, from +48 up."]}}